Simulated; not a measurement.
{"formula": "FeSi2O6", "space_group": "C2/c", "property": "altermagnetism and spin splitting", "method": {"name": "r²SCAN+U+rVV10 (U = 2.5 eV on Fe)", "program": "dft", "known_error": "Its classing of a given order agreed with a second analysis for all 137 antiferromagnets in our tests, so it is as sure as the calculated order and structure."}, "notes": ["The remaining notes are on the crystal's structure and ground state.", "In our tests on oxides, the gap in r²SCAN with a U missed measured ones by 0.5 eV on average, and was about as often too wide as too narrow.", "r²SCAN+U+rVV10 can choose the wrong magnetic order, or give one to a crystal that really has none."], "caution": "The crystal's structure or ground state is in some doubt; see the notes after the results.", "values": {"is_altermagnet": false, "largest_spin_moment_within_a_sphere_μB": 3.32, "best_other_order_less_best_altermagnet_meV_per_magnetic_atom": -88}, "structure": {"cell": {"a": 5.144, "b": 9.06, "c": 18.385, "beta": 94.75}, "sites": [["Fe", "8f", 0.2329, 0.0783, 0.0001], ["Si", "8f", 0.1126, 0.4152, 0.6486], ["Si", "8f", 0.1275, 0.259, 0.148], ["O", "8f", 0.0586, 0.4319, 0.5596], ["O", "8f", 0.0688, 0.0508, 0.5563], ["O", "8f", 0.1474, 0.352, 0.8192], ["O", "8f", 0.15, 0.197, 0.3316], ["O", "8f", 0.1426, 0.2649, 0.0592], ["O", "8f", 0.1765, 0.4223, 0.1814]], "relaxed_in": "r²SCAN+U+rVV10 (U = 2.5 eV on Fe)", "starting_structure": "a calculated one from the Alexandria database"}, "ground_state": {"method": "r²SCAN+U+rVV10", "program": "dft", "energy_above_hull_meV_per_atom": 95, "magnetic_order": "antiferromagnetic"}, "notes_on_the_results": {"notes": ["In the calculated order, spins are opposed in all of the Fe–Fe pairs at 2.78 Å and in all at 3.09 Å. The real crystal's pattern can be another.", "It isn't an altermagnet, since an inversion takes one spin's atoms to the other's, which makes the two spins' bands the same at every k-point. Of the orders that were searched, the best altermagnet lies 88 meV per Fe higher. That compares the best order of each sort on the structure and k-points of the search's rougher runs, and so leaves out what each gains by relaxing.", "The remaining notes are on the crystal's structure and ground state.", "In rougher runs, whose k-points may differ, another magnetic order lies only 1.8 meV per Fe above the one that is given, and has a gap in r²SCAN+U+rVV10 that is about 0.3 eV narrower."]}}